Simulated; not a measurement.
{"formula": "La2Rh3CuGe4", "space_group": "P-4m2", "property": "electric field gradients and quadrupole couplings", "method": {"name": "r²SCAN", "program": "dft", "known_error": "In our tests on 74 crystals, 83 quadrupole couplings of various elements lay typically 10% from the measured ones, and within 25% four times in five, though small ones can be far off."}, "notes": ["The gradients are for atoms at rest. Vzz is the tensor's principal value of largest size. A coupling is the size of eQVzz/h, for the isotope's tabulated quadrupole moment Q (Stone, IAEA, INDC(NDS)-0833, 2021). A site's number counts its element's sites in the structure's order."], "caution": "Some of these results are doubtful; see the notes after them.", "values": {"sites": {"La": {"Vzz_1e21_V_per_m2": 4.85, "asymmetry": 0.57, "isotope": "139La", "quadrupole_coupling_size_MHz": 24.2, "highest_NQR_line_MHz": 5.0}, "Rh1": {"Vzz_1e21_V_per_m2": 2.34, "asymmetry": 0.0}, "Rh2": {"Vzz_1e21_V_per_m2": 1.53, "asymmetry": 0.93}, "Cu": {"Vzz_1e21_V_per_m2": 2.11, "asymmetry": 0.0, "Vzz_axis": "along c", "isotope": "63Cu", "quadrupole_coupling_size_MHz": 11.2, "highest_NQR_line_MHz": 5.61}, "Ge1": {"Vzz_1e21_V_per_m2": -6.65, "asymmetry": 0.0, "isotope": "73Ge", "quadrupole_coupling_size_MHz": 31.5, "highest_NQR_line_MHz": 5.25}, "Ge2": {"Vzz_1e21_V_per_m2": -6.66, "asymmetry": 0.0, "isotope": "73Ge", "quadrupole_coupling_size_MHz": 31.6, "highest_NQR_line_MHz": 5.26}, "Ge3": {"Vzz_1e21_V_per_m2": 2.28, "asymmetry": 0.04, "isotope": "73Ge", "quadrupole_coupling_size_MHz": 10.8, "highest_NQR_line_MHz": 1.8}}}, "structure": {"cell": {"a": 4.346, "c": 9.867}, "sites": [["La", "2g", 0, 0.5, 0.2515], ["Rh", "1a", 0, 0, 0], ["Rh", "2g", 0, 0.5, 0.6237], ["Cu", "1b", 0.5, 0.5, 0], ["Ge", "1c", 0.5, 0.5, 0.5], ["Ge", "1d", 0, 0, 0.5], ["Ge", "2g", 0, 0.5, 0.8734]], "relaxed_in": "r²SCAN", "starting_structure": "a calculated one from the Alexandria database"}, "ground_state": {"method": "r²SCAN", "program": "dft", "energy_above_hull_meV_per_atom": 63, "magnetic_order": "none"}, "notes_on_the_results": {"notes": ["By Löwdin's projections, Cu's d orbitals hold 9.70 electrons, and dxy + dx²−y² − (dxz + dyz)/2 − dz² is 0.00, with z along the axis of Vzz. These counts move charge from anions to cations, so they compare only between sites with like neighbours, and to about 0.03 electron. A positive imbalance makes Vzz more positive, but uneven p orbitals, which aren't counted, often outweigh it.", "At La, Rh1, Rh2, Ge1, Ge2 and Ge3, a coarser mesh of k-points may change the gradient by up to a quarter, or by 0.04 × 10²¹ V/m² where it is small.", "Where the asymmetry is near 1, Vzz's sign and axis say little."]}, "run_times": {"this_property": ["r²SCAN single point with electric field gradients (10 atoms, 2,250 k-points): 31 s on 16 vCPUs (AMD EPYC).", "r²SCAN single point with electric field gradients (10 atoms, 1,024 k-points): 77 s on 4 vCPUs (Intel Xeon).", "r²SCAN single point (10 atoms, 486 k-points): 73 s on 4 vCPUs (Intel Xeon).", "Together these used 18 vCPU-minutes."]}}